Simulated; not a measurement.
{"formula": "Ta5Si3", "space_group": "I4/mcm", "property": "relaxed structure and ground state", "method": {"name": "HSEsol", "program": "dft", "in_general": "The crystal is relaxed with density functional theory in a plane-wave PAW code, using HSEsol, a hybrid of PBEsol with a quarter of exact exchange at short range, with spin. DFT starts from a learned potential's guess (PET-MAD or PET-OMat) where that lies near the starting structure, and from the starting structure too where the guess goes far. A few collinear magnetic orders are tried wherever a moment survives, and the relaxation keeps the starting symmetry unless such an order lowers it. All this is at 0 K, for perfectly ordered crystals, without zero-point energy, spin–orbit coupling, a Hubbard U or long-range dispersion forces. Here r²SCAN relaxes each crystal first and searches its magnetic orders. HSEsol then relaxes it again on a coarser k-mesh, and its energy is corrected to the usual mesh by the change that r²SCAN shows between the two. In HSE06, where we tested it, that leaves an error of about 2 meV per atom in an insulator, and up to 20 in a metal. Where both functionals give a crystal no moments and a gap of over 0.15 eV, and r²SCAN shows that the coarser mesh displaces its structure, that is corrected in the same way.", "caveats": ["HSEsol keeps HSE06's screening length, which HSE06's authors chose partly by its agreement with 13 solids' measured band gaps."]}, "notes": ["HSEsol began from r²SCAN's result, and ran on a coarser k-mesh. Its energy is corrected to the usual mesh by the change that r²SCAN shows between the two, which in a metal leaves it uncertain by 5 to 20 meV per atom."], "structure": {"cell": {"a": 6.477, "c": 11.815}, "sites": [["Ta", "4c", 0, 0, 0], ["Ta", "16l", 0.1653, 0.6653, 0.1499], ["Si", "4a", 0, 0, 0.25], ["Si", "8h", 0.3701, 0.8701, 0]], "relaxed_in": "HSEsol", "starting_structure": "a measured one from the Crystallography Open Database", "before_relaxation": {"space_group": "I4/mcm", "cell": {"a": 6.517, "c": 11.873}, "sites": [["Ta", "4c", 0, 0, 0], ["Ta", "16l", 0.166, 0.666, 0.15], ["Si", "4a", 0, 0, 0.25], ["Si", "8h", 0.375, 0.875, 0]]}}, "values": {"volume_Å3_per_atom": 15.49, "density_g_per_cm3": 13.25, "formation_energy_eV_per_atom": -0.77, "band_gap_eV": 0.0, "magnetic_order": "none"}, "measured": ["Measured at an unlisted temperature: a = 6.517 Å and c = 11.873 Å (Planseeberichte für Pulvermetallurgie 9, 54, 1961; COD 1528331). The relaxed volume is 1.7% smaller. In the measured cell, the relaxed fractional coordinates put every atom within 0.05 Å of its measured place. One Si atom's nearest Si in the measured crystal lies at 2.30 Å, and in the relaxed one those two lie 2.38 Å apart. Either the calculation or the measurement may be at fault, since published coordinates are often much less sure than the cell."], "notes_on_the_results": {"notes": ["Relaxed Ta₅Si₃: space group I4/mcm, 16 atoms in the primitive cell, 15.49 Å³ per atom, 13.25 g/cm³", "Neighbours: Ta1 has 6 Si (4 at 2.54 and 2 at 2.95 Å) and 8 Ta at 3.00 Å. Ta2 has 5 Si (1 at 2.58, 2 at 2.62 and 2 at 2.69 Å) and 10 Ta at 2.83 to 3.42 Å. Si1 has 10 Ta (8 at 2.69 and 2 at 2.95 Å). Si2 has 1 Si at 2.38 Å and 8 Ta (2 at 2.54, 2 at 2.58 and 4 at 2.62 Å).", "Formation energy: −0.770 eV per atom, from bcc Ta (space group Im-3m) and Si (space group Fd-3m).", "Magnetism: no moments. No lower state with moments came from a search in r²SCAN, or from a start with high spins in HSEsol.", "r²SCAN had relaxed the crystal to 15.79 Å³ per atom.", "Band gap (HSEsol): none, so it is a metal."]}, "run_times": {"this_calculation": ["r²SCAN single point, 6 runs (16 atoms): from 7 s (75 k-points) to 20 s (432 k-points) on 4 vCPUs, summing to 77 s.", "r²SCAN single point (16 atoms, 432 k-points): 8 s on 16 vCPUs (AMD EPYC).", "r²SCAN relaxation, 2 runs (16 atoms): 9 s (144 k-points, 5 steps) and 10 s (432 k-points, 3 steps) on 16 vCPUs (AMD EPYC).", "HSEsol single point, 3 runs (16 atoms, 75 k-points): from 66 s to 4.2 min (spin-polarised) on 16 vCPUs, summing to 7.6 min.", "HSEsol relaxation (16 atoms, 75 k-points, 6 steps): 4.0 min on 16 vCPUs (AMD EPYC).", "Together these used 3.3 vCPU-hours."]}}